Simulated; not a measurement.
{"formula": "Cu3O2F2", "space_group": "P2_1/c", "property": "dielectric response", "method": {"name": "r²SCAN finite displacements for the vibrations and the Born charges, by forces and Berry phases, and HSE06 perturbation theory for the electronic permittivity, at 0 K, in its magnetic order", "program": "dft", "known_error": "In our tests of this method on magnetic insulators in which HSE06 gave a value, most of them with a U, the electronic permittivity was typically 5% from the measured one (12 crystals, whose mean errors reached 10%), and the static one typically 7% (15, many measured at room temperature, whose mean errors reached 21%)."}, "notes": ["Perturbation theory here doesn't take r²SCAN with spin, so the electronic permittivity is HSE06's, on the same structure.", "The indices and the reflectance, at normal incidence, hold well below the gap and above the vibrations, and the polarisability is by Clausius and Mossotti's relation. A single permittivity is a mean over directions, and the single index and the reflectance follow from the mean electronic permittivity. The principal indices are listed lowest first, and the birefringence is their spread.", "Tensors have x along a and y in the plane of a and b, and a Born tensor is that of the atom at its site's listed position, with a row for each direction of the field. An element's sites are numbered in the structure's order.", "The listed frequencies are harmonic, at Γ and transverse, with each degenerate set given once. Stability away from Γ wasn't calculated.", "The remaining notes are on the crystal's structure and ground state.", "r²SCAN can choose the wrong magnetic order, or give one to a crystal that really has none."], "caution": "Some of these results are doubtful; see the notes after them.", "structure": {"cell": {"a": 5.567, "b": 6.03, "c": 5.291, "beta": 116.07}, "sites": [["Cu", "2a", 0, 0, 0], ["Cu", "4e", 0.4653, 0.1182, 0.7529], ["O", "4e", 0.3202, 0.1274, 0.0269], ["F", "4e", 0.2277, 0.6192, 0.8754]], "relaxed_in": "r²SCAN", "starting_structure": "a calculated one from the Materials Project"}, "values": {"static_permittivity": 7.24, "electronic_permittivity": 3.57, "ionic_permittivity": 3.68, "refractive_index": 1.89, "principal_refractive_indices": [1.861, 1.877, 1.926], "birefringence": 0.065, "reflectance_below_the_gap": 0.095, "electronic_polarisability_Å3_per_formula_unit": 8.78, "static_permittivity_tensor": [[7.52, 0, 0.3], [0, 7.07, 0], [0.3, 0, 7.13]], "electronic_permittivity_tensor": [[3.68, 0, -0.08], [0, 3.52, 0], [-0.08, 0, 3.49]], "born_charges_e": [{"site": "Cu1", "mean": 1.84, "tensor": [[2.56, 0.3, 0.97], [0.26, 1.21, -0.23], [0.48, -0.21, 1.75]]}, {"site": "Cu2", "mean": 1.84, "tensor": [[1.61, -0.36, -0.23], [-0.26, 2.01, -0.63], [-0.2, -0.32, 1.91]]}, {"site": "O", "mean": -1.48, "tensor": [[-1.59, -0.05, -0.14], [-0.14, -1.64, 0], [0.03, -0.21, -1.21]]}, {"site": "F", "mean": -1.28, "tensor": [[-1.3, -0.14, -0.12], [-0.08, -0.98, -0.12], [-0.08, -0.07, -1.58]]}], "infrared_active_frequencies_cm-1": [87, 113, 121, 149, 174, 186, 188, 204, 216, 241, 253, 265, 320, 390, 394, 460, 464, 525, 526, 612, 625], "permittivity_that_each_adds": [0.0, 0.13, 0.23, 0.19, 0.43, 0.02, 0.15, 0.19, 0.24, 0.75, 0.02, 0.04, 0.04, 0.06, 0.42, 0.07, 0.16, 0.11, 0.16, 0.12, 0.14], "other_optical_frequencies_cm-1": [105, 127, 157, 164, 186, 196, 198, 218, 243, 291, 304, 337, 428, 464, 536, 547, 579, 595], "highest_polar_longitudinal_frequency_cm-1": 671}, "ground_state": {"method": "r²SCAN", "program": "dft", "energy_above_hull_meV_per_atom": 43, "magnetic_order": "antiferromagnetic"}, "notes_on_the_results": {"notes": ["Of the 3.68 that the ions add to the mean permittivity, 0.75 comes from the vibration at 241 cm⁻¹ (kinetic energy 77% F and 19% Cu), 0.43 from that at 174 cm⁻¹ (65% Cu and 30% F) and 0.42 from that at 394 cm⁻¹ (61% F and 37% Cu). The lowest vibration that adds 0.1 or more is at 113 cm⁻¹ (83% Cu and 16% F), and adds 0.13. The polar vibrations' mean frequency, weighted by what each adds and taken over inverse squares, is 210 cm⁻¹.", "The lowest optical vibration's kinetic energy is 93% Cu, and the highest one's 87% O and 12% Cu.", "Where the gap without exact exchange is narrow or closed, as it is here, HSE06's electronic permittivity can be far off.", "The structure's symmetry forbids piezoelectricity.", "For comparison, the crystal was relaxed again and calculated wholly in PBEsol, with a U of 7 eV on Cu. Its volume there is 0.3% larger. Its gap on the k-mesh is then 1.75 eV. That gives a mean electronic permittivity of 4.64 and a static one of 8.37, with the lowest vibration at 81 cm⁻¹. That relaxation, and any run in PBEsol with phonons or Berry phases, count in this record's times, but not in its values.", "The remaining notes are on the crystal's structure and ground state.", "Without a U, the gap in r²SCAN of a compound with moments on an open d shell can be several times too narrow."]}, "run_times": {"this_property": ["r²SCAN finite-difference Γ-point phonons with their ground state (28 atoms, 72 k-points, spin-polarised): 7.4 min on 16 vCPUs (AMD EPYC).", "r²SCAN single point with Berry-phase polarisation, 22 runs (28 atoms, 168 k-points, spin-polarised): 42 s to 3.5 min each on 16 vCPUs, summing to 41 min.", "HSE06 single point (28 atoms, 24 k-points, spin-polarised): 61 s on 16 vCPUs (AMD EPYC).", "HSE06 DFPT permittivity and Born charges with their ground state (28 atoms, 24 k-points, further k-points of its own for the field's response, spin-polarised): 12 min on 32 vCPUs (Intel Xeon).", "PBEsol+U single point, 2 runs (28 atoms, 36 k-points, spin-polarised): 19 to 21 s each on 4 vCPUs (AMD EPYC).", "PBEsol+U single point (28 atoms, 120 k-points, spin-polarised): 14 s on 16 vCPUs (AMD EPYC).", "PBEsol+U search for the lowest filling of the orbitals (28 atoms, 8 k-points, spin-polarised, light settings): 25 s on 4 vCPUs (AMD EPYC).", "PBEsol+U relaxation (28 atoms, 36 k-points, spin-polarised, 7 steps): 24 s on 16 vCPUs (AMD EPYC).", "PBEsol+U single point with band energies, 3 runs (28 atoms, 120 k-points, spin-polarised): from 27 s (bands at 39 k-points) to 35 s (bands at 73 k-points) on 16 vCPUs (AMD EPYC), summing to 96 s.", "PBEsol+U DFPT Γ-point phonons, permittivity and Born charges with their ground state (28 atoms, 48 k-points, further k-points of its own for the field's response, spin-polarised): 3.5 min on 16 vCPUs (AMD EPYC).", "Together these used 21 vCPU-hours."]}}